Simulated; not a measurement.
{"step": "MoO2Cl* → MoO2* + Cl*", "face": "β-Mo₂N(001)", "about": "Part of a network of reactions for the thermal atomic layer deposition of Mo2N on itself. The slab was cut from the crystal at rev-vdW-DF2's lattice (a = 4.244, c = 7.987 Å), and is 10.3 Å thick, with its lowest 67% of atoms held and Mo and N outermost. In rev-vdW-DF2 it had the lowest surface energy of 12 endings with the film's own formula, of 8 low-index faces that aren't polar, each in its smallest cell. In rev-vdW-DF2's tests of this slab with Cl, CO and an adatom, a finer k-mesh than the energies' moved an energy of adsorption by up to 0.03 eV (1.3%), a wider cell (where the site was the same) by 0.01 eV (0.4%), and more held layers by 0.01 eV (0.6%), where the percentages are of those energies' mean size. In rev-vdW-DF2 3.5% of the bulk crystal's phonon modes are imaginary, down to 125i cm⁻¹, so it may distort, though this slab didn't. By that functional's static energies this ending would take up more N wherever the film is stable, so a lone fragment here binds to a face that would probably be partly covered. Vibrations are taken on a rigid slab, so by the reduced mass the stretch of a bond to one of its N, other than H's, can be a quarter or more too low. The film is taken to be this form of the crystal, though it may grow in another, or be amorphous.", "method": "Plane-wave PAW DFT in our DFT code. rev-vdW-DF2 made the structures and vibrations, from starts that learned potentials proposed, and r²SCAN+rVV10, optB88-vdW and RPBE are single points on those structures. optB88-vdW is close kin to rev-vdW-DF2, so their agreement shows little, and RPBE has no dispersion, so it binds large fragments too weakly. A star marks what is adsorbed. Each fragment is alone in its cell on a clean face, where a film that grows is crowded and rough. Energies are electronic, with no zero-point energy unless they say so. The slab is Mo72N36, with its lowest 72 atoms held, in a cell of 1.08 nm² by 25 Å, with a dipole correction. Its k-mesh is 2×2 shifted for structures and 3×3 shifted for energies, which are extrapolated from a Gaussian smearing of 0.2 eV. Each energy had a search for lower electronic states. rev-vdW-DF2's also tested for a magnet, and the other methods have spin only where it found one. Wavenumbers are with the slab held still, so by the reduced mass the stretch of a bond to one of its atoms is too low, by up to about half where that atom is much the lighter. Reactants and products are each at their lowest found, and apart, from runs that aren't among those timed here. Atoms count as bonded within 1.22 times the sum of their covalent radii plus 0.1 Å, and hollows of different stacking aren't told apart.", "search": "The learned potential PET-MAD began 18 scans and 40 guesses with the bonds half made, and refined the lowest, which it also tried at 24 other places. Another learned potential climbed from 32 copies of the lowest tops. DFT tried 3 of the lowest paths, and a lower one may exist. Moves between sites and conformers are taken to be faster than the step. One calculator jumped between all these structures, which is the likely cause of any warning on its trajectory's energy.", "known_errors": ["Against 15 barriers of small molecules on Ru, Rh, Ir and NiAl, derived from measurements (three are those of functionals that match molecular beams, one of them RPBE), the mean absolute error was 0.41 eV (46% of the mean size) in rev-vdW-DF2, 0.50 (55%) in r²SCAN+rVV10, 0.35 (39%) in optB88-vdW and 0.16 (18%) in RPBE. On average rev-vdW-DF2 put the 7 from the gas 0.56 eV (77%) too low, the 5 splittings on the surface 0.29 eV (31%) too low and the 3 recombinations 0.28 eV (22%) too high. In rev-vdW-DF2, 29 differences between them of over 0.2 eV (0.87 on average) were 58% off, and 86% had the right sign. So rev-vdW-DF2 missed our pass mark (0.2 eV and 25%, with differences under 50% off and 85% right in sign). RPBE met it. Trends between faces are barely tested. No measured case had a halogen, a precursor or a large ligand, or was on Mo or a silicide.", "In all 26 whole reactions that were checked against tabulated enthalpies (of metal halides, carbonyls and RuO₄), all four methods put the way from the gaseous precursor to the film too far uphill, by a mean 1.6 to 1.9 eV a molecule (47% to 57% of the mean size). Their spread doesn't show this error, and how it's shared among the steps is unknown.", "A random 162 steps were searched again on PET-MAD alone, about three times as hard and from another seed. In rev-vdW-DF2 its top was over 0.1 eV lower (about 14% of a typical barrier) in 24, and that much higher in 11. Only 10 of the lower ones were converged saddles that lead to the products, and those were at most 0.5 eV lower.", "As a test of the program alone, VASP made r²SCAN+rVV10 single points on the same structures for 1099 steps of smaller fragments without spin. Its barriers differed from our DFT code's by a mean 0.004 eV (0.6% of their mean size), and by at most 0.03."], "outcome": "The top is a saddle that was converged on DFT's forces, with a negative curvature along its mode. DFT relaxations from its two sides gave the structures before and after it. Those could stop at 0.05 eV/Å, so either may be a shelf and no true minimum.", "top_above_the_reactants_eV": {"rev-vdW-DF2": 0.51, "r²SCAN+rVV10": 0.35, "optB88-vdW": 0.49, "RPBE": 0.5, "range": "0.16 eV, 35% of their mean size (0.16 eV without RPBE)"}, "reaction_energy_eV": {"rev-vdW-DF2": -0.36, "r²SCAN+rVV10": -0.39, "optB88-vdW": -0.34, "RPBE": -0.26, "range": "0.13 eV, 39% of their mean size (0.05 eV without RPBE)", "signs": "agree"}, "rates": {"about": "By transition-state theory, at kT/h over the highest in free energy of the top and the two sides, with no tunnelling, diffusion or count of equivalent paths. Where two fragments meet, a constant is per site, and is to be multiplied by both coverages. The adsorbate's atoms vibrate harmonically on a rigid slab, with imaginary modes and those under 50 cm⁻¹ raised to that, which understates the entropy of what is loosely bound.", "°C": [200, 300, 400], "forward": {"rev-vdW-DF2_zero_point_change_to_the_top_eV": -0.03, "rev-vdW-DF2_prefactor_over_the_top_at_300_°C_per_s": "6.4e+12", "log10_rate_constant_per_s": {"rev-vdW-DF2": [7.7, 8.6, 9.3], "r²SCAN+rVV10": [9.4, 10.0, 10.5], "optB88-vdW": [7.9, 8.8, 9.4], "RPBE": [7.7, 8.6, 9.3], "range": [1.7, 1.4, 1.2], "range_without_RPBE": [1.7, 1.4, 1.2]}}, "backward": {"rev-vdW-DF2_zero_point_change_to_the_top_eV": -0.01, "rev-vdW-DF2_prefactor_over_the_top_at_300_°C_per_s": "3.7e+12", "log10_rate_constant_per_s": {"rev-vdW-DF2": [3.4, 5.0, 6.2], "r²SCAN+rVV10": [4.8, 6.2, 7.1], "optB88-vdW": [3.8, 5.4, 6.5], "RPBE": [4.5, 5.9, 6.9], "range": [1.4, 1.2, 0.9], "range_without_RPBE": [1.4, 1.2, 0.9]}}}, "in_rev-vdW-DF2": {"apart": {"MoO2Cl*": "Mo to 4 Mo; Cl to 1 Mo; O to 1 Mo (×2)", "MoO2*": "Mo to 4 Mo; O to 1 Mo (×2)", "Cl*": "Cl to 2 Mo"}, "along_the_path": {"before": {"eV_against_the_top_on_the_structures_mesh": -0.17, "parting_Mo1–Cl2_Å": 2.38, "bonded": "Mo to 4 Mo; Cl to 1 Mo; O to 1 Mo (×2)"}, "top": {"eV_against_the_top_on_the_structures_mesh": 0.0, "parting_Mo1–Cl2_Å": 2.46, "bonded": "Mo to 4 Mo; Cl to 1 Mo; O to 1 Mo (×2)"}, "after": {"eV_against_the_top_on_the_structures_mesh": -0.51, "parting_Mo1–Cl2_Å": 3.99, "bonded": "Mo to 4 Mo; Cl to 2 Mo; O to 1 Mo (×2)"}}, "at_the_top": {"bonds_to_the_slab_Å": {"Mo1–Mo(s)": [2.7, 2.72, 2.72, 2.95], "Cl2–Mo(s)": [2.49], "O3–Mo(s)": [2.02], "O4–Mo(s)": [2.02]}, "own_bonds_Å": {"Mo1–Cl2": 2.46, "Mo1–O3": 1.86, "Mo1–O4": 1.86}, "bader_charge_e": -1.21, "bader_charges_e": {"Mo1": 1.32, "Cl2": -0.55, "O3": -0.99, "O4": -0.99}, "work_function_eV": {"clean": 4.15, "with_it": 4.66}, "d_band_centre_of_the_bonded_atoms_when_clean_eV": -0.3, "moment_of_the_cell_μB": 0.6, "largest_move_of_a_slab_atom_Å": 0.14, "wavenumbers_cm-1": "84i 94 118 123 175 205 215 247 359 399 668 692", "structure_Å": "Mo1 0.00 0.00 1.62; Cl2 1.71 1.68 2.19; O3 1.03 -1.53 1.86; O4 -1.53 1.04 1.86; Mo(s) 1.37 1.37 -0.26; Mo(s) -1.59 -1.57 -0.30; Mo(s) 1.31 -1.60 -0.15; Mo(s) -1.59 1.32 -0.15"}}, "doubts": ["Some of these results are doubtful; see the notes after them."], "notes_on_the_results": {"doubts": ["The top has a moment in r²SCAN+rVV10 that differs from rev-vdW-DF2's by over 2 μB, so that energy may include the slab's own magnetism."]}, "run_times": ["a search for a fragment's poses with the learned potential PET-MAD (112 atoms): 1,135 s on 16 vCPUs (AMD EPYC).", "a search for a step's saddles with the learned potential PET-MAD (112 atoms): 1,230 s on 16 vCPUs (Intel Xeon).", "rev-vdW-DF2 search for a saddle and its ends in our DFT code, with the learned potential PET-MAD choosing the steps, 2 runs (112 atoms): 3,304 to 3,673 s each on 16 vCPUs (AMD EPYC, Intel Xeon).", "rev-vdW-DF2 relaxation of a slab in our DFT code (108 atoms): 56 s on 16 vCPUs (AMD EPYC).", "rev-vdW-DF2 single point on a slab in our DFT code, with a search for lower electronic states, 2 runs (108 atoms): 35 to 473 s each on 16 vCPUs (AMD EPYC, Intel Xeon).", "r²SCAN+rVV10 single point on a slab in our DFT code, with a search for lower electronic states (108 atoms): 332 s on 16 vCPUs (Intel Xeon).", "optB88-vdW single point on a slab in our DFT code, with a search for lower electronic states (108 atoms): 247 s on 16 vCPUs (Intel Xeon).", "RPBE single point on a slab in our DFT code, with a search for lower electronic states (108 atoms): 180 s on 16 vCPUs (Intel Xeon).", "searches for saddles and their ends with a learned potential, and not DFT (112 atoms): 28 s on one shared H100.", "rev-vdW-DF2 single point on a slab in our DFT code, with a search for lower electronic states (112 atoms): 365 s on 32 vCPUs (AMD EPYC).", "r²SCAN+rVV10 single point on a slab in our DFT code, with a search for lower electronic states (112 atoms): 933 s on 32 vCPUs (AMD EPYC).", "optB88-vdW single point on a slab in our DFT code, with a search for lower electronic states (112 atoms): 269 s on 32 vCPUs (AMD EPYC).", "RPBE single point on a slab in our DFT code, with a search for lower electronic states (112 atoms): 203 s on 32 vCPUs (AMD EPYC).", "rev-vdW-DF2 force constants of an adsorbate by finite differences in our DFT code (112 atoms): 2,405 s on 16 vCPUs (Intel Xeon)."]}